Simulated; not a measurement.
{"formula": "Cs3Pb2I3Br4", "space_group": "Immm", "property": "orbital make-up of the electronic states", "method": {"name": "r²SCAN+rVV10, with Löwdin's projections of the states", "program": "our DFT code", "known_error": "In our tests on 61 crystals, our DFT code and VASP agreed within 0.05 eV on a centre and 1 point on a share nine times in ten, but another choice of orbitals often changes a share by 10 to 60% of itself, and typically moves a centre by 0.1 eV, or by 0.3 for an early metal's d and 0.7 for a metal's p."}, "notes": ["Our DFT code projects the states on free atoms' orbitals, made orthogonal by Löwdin's method, and our own script averages over energy, so counts and shares are approximate.", "A shell's centre is the mean energy of the middle 80% of its filled states, over all its element's atoms, and its marks are the means around their 10% and 90% points. Its count includes its share of the bonds, so a formally empty shell has one too.", "Energies are from the valence-band top, and states are counted down to −17 eV. A shell may have gaps between its marks, so its centre is a mean and needn't be a level. Weight in a distant band can pull a mark far out, and the centre too.", "The shares of the highest filled and the lowest empty state are means over any states that are degenerate with them. Those within 0.3 eV can differ, since a flatter band nearby can outweigh that state.", "The rest of the states lies in shells that aren't named, such as most elements' outer s, or in no orbital, as between the atoms. Most metals' empty p shells aren't projected on, so their neighbours' counts and shares take in part of that weight.", "The empty d shell of Cs isn't projected on, so the other atoms' shares take in part of that weight.", "These states are calculated without spin–orbit coupling, which would split Br 4p, Cs 5p, I 5p and Pb 6p.", "The remaining notes are on the crystal's structure and ground state.", "Without spin–orbit coupling, the gap in r²SCAN+rVV10 of a halide of Tl or Pb is typically about 10% too narrow.", "With spin–orbit coupling a gap in r²SCAN+rVV10 is usually too narrow, so it needn't be nearer the real one than the gap without."], "structure": {"cell": {"a": 5.888, "b": 6.234, "c": 30.391}, "sites": [["Cs", "2a", 0, 0, 0], ["Cs", "4i", 0, 0, 0.1817], ["Pb", "4i", 0, 0, 0.3931], ["I", "2c", 0.5, 0.5, 0], ["I", "4j", 0.5, 0, 0.0957], ["Br", "4i", 0, 0, 0.2973], ["Br", "4j", 0.5, 0, 0.3939]], "relaxed_in": "r²SCAN+rVV10", "starting_structure": "a calculated one from the Alexandria database"}, "values": {"filled_shells": {"Cs 5p": {"electrons_per_atom": 6.0, "centre_eV": -8.1, "lower_mark_eV": -8.2, "upper_mark_eV": -8.0}, "Pb 6s": {"electrons_per_atom": 2.0, "centre_eV": -7.03, "lower_mark_eV": -9.3, "upper_mark_eV": -1.0}, "Pb 6p": {"electrons_per_atom": 1.5, "centre_eV": null, "lower_mark_eV": null, "upper_mark_eV": -1.9}, "I 5p": {"electrons_per_atom": 5.5, "centre_eV": -1.79, "lower_mark_eV": -3.3, "upper_mark_eV": -0.9}, "Br 4p": {"electrons_per_atom": 5.6, "centre_eV": -2.07, "lower_mark_eV": -3.3, "upper_mark_eV": -1.4}}, "shares_within_0.3_eV_of_the_valence_band_top_percent": {"Br 4p": 35, "I 5p": 34, "Pb 6s": 26, "Pb 6p": 4, "the rest": 2}, "shares_within_0.3_eV_of_the_conduction_band_bottom_percent": {"Pb 6p": 80, "I 5p": 3, "Br 4p": 3, "the rest": 15}, "shares_of_the_highest_filled_state_percent": {"Br 4p": 36, "I 5p": 34, "Pb 6s": 28, "the rest": 1}, "shares_of_the_lowest_empty_state_percent": {"Pb 6p": 82, "Br 4p": 2, "I 5p": 1, "the rest": 15}}, "ground_state": {"method": "r²SCAN+rVV10", "program": "our DFT code", "energy_above_hull_meV_per_atom": 54, "magnetic_order": "none"}, "notes_on_the_results": {"notes": ["Part of Pb 6p lies far down, among the s bands, which pull its lower mark down to −13.3 eV, and can pull its centre too, which comes out at −4.31 eV, so neither is given as a value.", "The highest energy at which Cs 5p holds most of the states is −7.96 eV, with no empty range between that and the next filled states."]}, "run_times": {"this_property": ["Our DFT code, r²SCAN+rVV10 single point with density of states (12 atoms, 5×5×5 k-mesh, 10×10×10 k-mesh for the density of states): 99 s on 16 vCPUs (Intel Xeon)."]}}